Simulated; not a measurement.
{"molecule": "AsS", "what": "The cross section and rate for the ionisation of arsenic monosulfide by electrons, with its polarisability, in the gas", "formula": "AsS", "about": "Each species is calculated as one molecule in vacuum, in its lowest form found. Molecules are chosen to fill series, and some have never been made.", "series": ["The ions of MS, in the gas"], "method": {"structure": "The lowest form found of the neutral, a doublet, from starts that the learned potential OrbMol-v2 proposed. It was relaxed in ωB97X-D3(BJ), in PySCF.", "cross_section": "The binary-encounter-Bethe (BEB) model of Kim and Rudd (Phys. Rev. A 50, 3954), a formula with no fitted constant, on the binding and kinetic energies of Hartree–Fock orbitals from PySCF 2.15.1. Those are in def2-TZVP. The level with the largest share (94%) of the orbital that ωB97X-D3(BJ)'s ion lacks is moved to ωB97M-V's vertical ionisation energy, as is any that lies above that, and the others keep Hartree–Fock's energies, which are often too deep. The rates depend strongly on those levels, so they're rougher than the peak. It's the total over all the ions that a collision gives, but leaves out excitation followed by autoionisation. Orbitals of like energies are listed together. Atoms beyond Ne have that basis uncontracted, and SBKJC core potentials, after Huo and Kim (Chem. Phys. Lett. 319, 576). Ionisation from those cores is left out.", "on_G₀W₀'s_levels": "The same sum, on ωB97X-D3(BJ)'s orbitals in that basis, with their binding energies from PySCF's G₀W₀ (density-fitted, by analytic continuation), and with no level moved. Each estimates a band of the photoelectron spectrum, without spin–orbit coupling, though beyond about 20 eV a real band often breaks up into satellites. Levels that DFT puts deeper than 40 eV only keep DFT's energies, and are marked so. A level's make-up is Löwdin's, in the free atoms' orbitals. Each spin has levels of its own, which only roughly stand for the ion's multiplets.", "dipole_and_polarisability": "ωB97M-V without its VV10 term, in PySCF, with all electrons in x2c-TZVPPall and diffuse functions. The polarisability is the electronic part alone, from the dipole in small static fields."}, "checks_against_measurements": ["On 13 measured peak cross sections of main-group molecules (etchants, CO2 and halides of Si, Ga, Ge and Sn), BEB on Hartree–Fock's levels is off by a mean of 1.54 Å² (20.6%), and it misses the limits that were set beforehand (20% in values, 50% in their differences, and 85% of those with the right sign). Its mean signed error is -9.8%, and its largest is 3.71 Å². Its differences between related molecules are 38% off, and 10 of the 11 that are clearly not zero have the right sign. On those 13, BEB on G₀W₀'s levels is off by 22.7%, and misses the limits too. On 7 more (alcohols, oxides of nitrogen and C2H2), which are too few to judge, the two are off by 12.5% and 20.6%, or 16.1% and 19.5% with a rough value for SiMe4.", "The rates, and the cross sections away from the peak, aren't checked.", "On 240 measured photoelectron bands up to 20 eV, of 50 small closed-shell molecules with no metal (matched in order), G₀W₀ is off by a mean of 0.24 eV (1.6%) and at most 1.0 eV, which passes the limit of 3% that was set beforehand. On 58 measured first bands of closed shells, many with heavy atoms, G₀W₀ is off by a mean of 0.15 eV (1.3%) and at most 0.5 eV, which passes the limit of 3% that was set beforehand. Radicals' aren't checked.", "On 16 measured polarisabilities (of hydrides, halides, three metallocenes and OsO4), ωB97M-V is off by a mean of 0.31 Å³ (3.6%), which passes the limit of 6% that was set beforehand, as do its trends. It had no case like this one, so this counts as unchecked."], "vertical_ionisation_energy_eV": {"ωB97M-V": 7.94, "PBE0-D3(BJ)": 8.06, "r²SCAN-D4": 8.05, "B2GP-PLYP-D3(BJ)": 7.79, "CCSD(T)": 7.8}, "Hartree–Fock_orbitals_[binding_eV,kinetic_eV,electrons]": [[8.4, 17.3, 1, "moved to the ionisation energy"], [10.3, 15.5, 1], [10.6, 14.4, 1], [11.2, 15.9, 1], [11.7, 17.4, 1], [12.2, 18.0, 1], [12.5, 15.4, 1], [18.0, 13.0, 1], [19.7, 12.9, 1], [26.3, 10.7, 1], [27.1, 10.7, 1]], "BEB_cross_section_Å²": {"8 eV": 0.00917, "10 eV": 0.34, "12 eV": 0.979, "15 eV": 2.49, "20 eV": 4.44, "30 eV": 6.66, "50 eV": 7.89, "70 eV": 7.76, "100 eV": 7.09, "200 eV": 5.14, "500 eV": 2.81, "1000 eV": 1.65}, "its_peak": {"eV": 55, "Å²": 7.92}, "BEB_rate_coefficient_for_Maxwellian_electrons_m³_per_s": {"kT = 2 eV": {"value": 5.4e-16, "with_the_methods'_highest_and_lowest_ionisation_energies": [5.1e-16, 5.7e-16]}, "kT = 3 eV": {"value": 3.4e-15, "with_the_methods'_highest_and_lowest_ionisation_energies": [3.3e-15, 3.5e-15]}, "kT = 5 eV": {"value": 1.7e-14, "with_the_methods'_highest_and_lowest_ionisation_energies": [1.7e-14, 1.8e-14]}, "kT = 10 eV": {"value": 7.2e-14, "with_the_methods'_highest_and_lowest_ionisation_energies": [7.1e-14, 7.3e-14]}}, "on_G₀W₀'s_levels": {"G₀W₀_levels_[binding_eV,kinetic_eV,electrons,make-up]": [[7.9, 17.4, 1, "62% As 4p, 38% S 3p"], [10.5, 15.6, 1, "71% S 3p, 27% As 4p"], [11.1, 15.5, 2, "67% S 3p, 32% As 4p"], [11.5, 15.5, 1, "62% S 3p, 37% As 4p"], [11.5, 17.8, 1, "46% S 3p, 35% As 4p"], [11.9, 18.1, 1, "48% S 3p, 34% As 4p"], [16.9, 13.2, 1, "51% As 4s, 27% S 3s"], [17.7, 13.2, 1, "51% As 4s, 28% S 3s"], [23.0, 10.7, 2, "57% S 3s, 29% As 4s"]], "BEB_cross_section_Å²": {"8 eV": 0.0167, "10 eV": 0.352, "12 eV": 0.979, "15 eV": 2.55, "20 eV": 4.6, "30 eV": 6.98, "50 eV": 8.25, "70 eV": 8.1, "100 eV": 7.39, "200 eV": 5.34, "500 eV": 2.92, "1000 eV": 1.71}, "its_peak": {"eV": 54, "Å²": 8.28}, "BEB_rate_coefficient_for_Maxwellian_electrons_m³_per_s": {"kT = 2 eV": 5.5e-16, "kT = 3 eV": 3.4e-15, "kT = 5 eV": 1.8e-14, "kT = 10 eV": 7.5e-14}, "agreement": "Its first level, at 7.89 eV, is within 1% of ωB97M-V's vertical ionisation energy without its spin–orbit shift. Its peak is 5% above that on Hartree–Fock's levels, and its rate at kT = 3 eV is 2% above theirs."}, "in_ωB97M-V": {"dipole_moment_D": 1.42, "mean_polarisability_Å³": 7.63}, "atoms_in_ωB97X-D3(BJ)_Å": "As 0.000 0.000 0.000; S -0.143 1.069 1.679", "run_times": ["ωB97X-D3(BJ) relaxations of a neutral species, with its vibrations, and its single points in four functionals and with spin–orbit coupling, and its ions at that structure, its Hartree–Fock orbitals and its dipole in small fields, in PySCF (2 atoms): 74 s on 4 vCPUs (AMD EPYC).", "ωB97X-D3(BJ) single points of a neutral and its cation, with the neutral's Hartree–Fock orbitals and G0W0 levels, in PySCF (2 atoms): 20 s on 4 vCPUs (AMD EPYC)."]}